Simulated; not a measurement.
{"title": "A matched pair for the selective deposition of Mo: Mo(NtBu)₂(NMe₂)₂, with no inhibitor, on Mo(110) and on hydroxylated Si₃N₄", "precursor": "Mo(NtBu)₂(NMe₂)₂ [bis(tert-butylimido)bis(dimethylamido)molybdenum]", "co-reactant": "H₂ [hydrogen]", "series": ["Selective deposition: each precursor, with no inhibitor, on two surfaces. The first is bare Mo(110), and the second is β-Si₃N₄(0001) with 6.0 OH and 6.0 NH per nm²", "Selective deposition: Mo(NtBu)₂(NMe₂)₂ [bis(tert-butylimido)bis(dimethylamido)molybdenum], with no inhibitor, on two surfaces. The first is bare Mo(110), and the second is each member in turn"], "method": "Plane-wave PAW DFT, on periodic slabs. Learned potentials quenched any glass and proposed the poses and paths, and r²SCAN+rVV10 refined the lowest, so it gives the structures, bond lengths and charges. The other functionals' energies are single points on those structures, with hybrids only where the slab has a gap. A lower pose or path may exist, and only a few sorts of first reaction were searched.", "known_errors": "Such calculations failed our test of whether they predict a measured selectivity. A kinetic rule, which we fixed beforehand, turned their energies into a call of growth on one surface, on the other, or with no selectivity. It was right for 22 of 50 published cases (44%), where always saying “no selectivity” is right for 25. Of the 25 selective cases it got 6 and had 3 backwards, and it called 9 of the other 25 selective. Where all the functionals agreed it was right for 19 of 38. On 24 further cases it got 11, as does that same guess. This tests the slabs, the energies and that rule together, and says nothing of any one energy's accuracy. The simpler comparisons of rates that are given here weren't tested themselves, and neither they nor the methods' agreement should be read as a forecast of whether or where a film grows. Each surface is one small, ideal patch, which is taken to stay as it is. A rate is that of the most reactive site that was found, however scarce, so a face with few such sites can seem as reactive as one with many. Steps, grain boundaries, dirt, later reactions, the precursor's decomposition in the gas and the growth of nuclei are left out, so a ratio of first steps' rates isn't a film's selectivity. This method's transition states missed our check against measurements: r²SCAN+rVV10 put 18 of 19, mostly of small molecules on silicon and metals, lower against the gas than experiments do, and was off by 0.38 eV on average (76% of their mean size, or 3.7 decades in a rate at 250 °C), and rev-vdW-DF2 by 0.30 eV (59%). A second check judged r²SCAN+rVV10's mean errors by pass marks that we fixed beforehand. Its measurements are mostly of small molecules, and its desorptions mostly of weakly bound ones, near 200 K. The 55 free-energy barriers to desorption from metals were 22% off, mostly too high, which passes, but is no better than guessing one value for all (rev-vdW-DF2 was 30% off, mostly too low, and misses). Without Au and Ag r²SCAN+rVV10's error is 32%, which would miss. The 31 on bare oxides and graphite were 18% off, which passes (rev-vdW-DF2 was 29% off, and misses). The 20 prefactors of desorption were 1.5 decades off, mostly too high, which only just passes, but is no better than guessing one value for all. The 16 free-energy barriers to a first reaction on metals were 26% off, mostly too low, which misses (rev-vdW-DF2 was 26% off, mostly too low, and misses). The 14 free-energy barriers to a layer's decomposition on metals were 51% off, mostly too high, which misses, and is no better than guessing one value for all (rev-vdW-DF2 was 50% off, and misses). The worst was four times too high, in a perfect layer that left its fragments no free site, and 3 more layers gave no value. The 10 chances that a precursor reacts at a collision were 4.2 decades off, too high in 8, which misses, and is no better than guessing one value for all (rev-vdW-DF2 was 4.0 decades off, too high in 8, and misses). About half of those references are our estimates from the dose that saturates a face, whereas the calculation is for its best site. The 12 chances that H₂ or CH₄ reacts at a collision with a metal were 1.6 decades off, too high in 12, which passes (rev-vdW-DF2 was 1.0 decades off, too high in 10, and passes). The 43 full layers' densities were 27% off, which misses. On metals the outcome was right for 42 of 43 molecules that react on heating, and 18 of 27 that leave whole, which misses. Another 5 of its slowest cases hadn't ended. No rate was checked for a precursor of Mo, Ru or Hf, on a native oxide, or for any precursor on a layer. The hydroxylated Si₃N₄ slab isn't in its lowest form. The values here count from the slab as it was prepared, unless they say otherwise.", "definitions": "Energies are electronic ones, in eV, with no zero-point term. A binding energy, a top and a reaction energy count from the surface and the molecule apart, and are negative where they lie lower. A reaction's top is its highest saddle, or what stands in for one, and its products may lie higher still. Its barrier is that top above the whole molecule's bound state, as it's given. No barrier was searched between that state and the gas or a path's start, so the desorption barrier is taken as the binding's size. A reaction's values are those of the site where its path was followed, and its product may lie lower at another. A table of the fastest reaction's rates takes each method's own fastest at each temperature. A star marks what is bound to the surface, and ·H a molecule or ligand that has taken up a hydrogen.", "rates": {"about": "Rates are by transition-state theory, from each named method's energies on r²SCAN+rVV10's structures, with a value for each temperature. The spread is the range of the methods' logarithms. rev-vdW-DF2 and optB88-vdW are close kin, so their agreement shows little. Gases are ideal, with their translation, rigid rotation, symmetry number and spin. Calculated vibrations are r²SCAN+rVV10's harmonic ones, of the whole molecule and of the surface's light atoms that it engages. A small imaginary one counts as real, and any under 50 cm⁻¹ is raised to that. Estimated vibrations come from a rule of ours, which turns a gas's rigid motions into soft vibrations and is fitted to calculated ones, so their prefactors are only typical ones. On 919 calculated states, most of them outside that fit, it misses the free energy's thermal part by 12% on average (about 13-fold in a rate at 280 °C), and by far more with bulky ligands, so it's shifted to match a like calculated state where there is one. Where H₂ meets a precursor's fragment, the estimate for a top or an added product is instead the median of the like calculated ones, which misses those by 7% on average. Every site is taken to cover 0.2 nm², to match the calculated one, to ignore its neighbours and to trap each molecule that strikes it while it's empty. Desorption follows from that by detailed balance. “At once” marks a constant over kT/h, about 10¹³ s⁻¹, where this theory fails and no spread is given. A reaction's rate is how fast an unreacted site is converted for good, if that were its only reaction. A product can fall back until its by-product leaves, or until a further step uses it up, which is assumed to take a second. Only the time that a site spends unreacted is counted, so a rate can exceed that step's. An H atom that splits off an arriving molecule on a metal is assumed not to return. The rate includes the wait for a molecule, so it can't exceed the collisions, and methods that all reach that limit may still differ on the barrier. Tunnelling, other conformers and a weakly bound molecule's free gliding are left out, so the spread isn't the whole error. These are single steps on an ideal face, and not rates of growth.", "celsius": [150, 250, 350], "pressures_Pa": {"precursor": 10, "co-reactant": 100}}, "surfaces": {"Mo(110)": {"is": "bare Mo(110)", "work_function_eV": {"r²SCAN+rVV10": 4.75}}, "hydroxylated Si₃N₄": {"is": "β-Si₃N₄(0001) with 6.0 OH and 6.0 NH per nm²", "note": "The crystal's own narrow channels run straight through the slab, to its held back. Its lowest empty level lies at its back.", "slab's_band_edges_from_the_vacuum_eV": {"r²SCAN+rVV10": {"highest_filled": -6.61, "lowest_empty": -1.92}, "HSE06-D3(BJ)": {"highest_filled": -7.25, "lowest_empty": -2.17}}}}, "precursor_on_the_clean_surfaces": {"Mo(110)": {"cell": "1.54 nm², 88 atoms before the gas, 3×3 k-points and 510 eV", "whole_molecule": {"held_by": "4 bonds between its N and the face's Mo and 4 bonds between its Mo and the face's Mo", "shortest_distances_Å": {"its N to the face's Mo": 1.97, "its Mo to the face's Mo": 2.65}, "its_most_stretched_bond": "Mo–N, by 18%", "bader_charge_of_the_bound_molecule_e": -1.7, "binding_energy_eV": {"r²SCAN+rVV10": -5.3, "rev-vdW-DF2": -4.66, "optB88-vdW": -4.65, "spread": "0.65 eV (12%)"}, "vibrations": "calculated", "desorption": {"log10_prefactor_per_second_at_250_C": 24.0, "log10_rate_constant_per_second": {"r²SCAN+rVV10": [-39.7, -27.5, -19.2], "rev-vdW-DF2": [-32.1, -21.3, -14.1], "optB88-vdW": [-31.9, -21.2, -14.0], "spread": [7.8, 6.3, 5.2]}}}, "fastest_reaction_by_r²SCAN+rVV10_at_250_C": {"equation": "Mo(NtBu)₂(NMe₂)₂ → Mo(NtBu)(NMe₂)₂* + NtBu*", "sort": "scission of its Mo–NtBu bond", "lengths_at_its_top_Å": {"Mo–N, parting": 3.67}, "bader_charge_of_the_gas's_atoms_at_its_end_e": -1.91, "barrier_eV": {"r²SCAN+rVV10": 0.47, "rev-vdW-DF2": 0.46, "optB88-vdW": 0.43, "spread": "0.04 eV (9%)"}, "reaction_energy_eV": {"r²SCAN+rVV10": -6.19, "rev-vdW-DF2": -5.48, "optB88-vdW": -5.5, "spread": "0.71 eV (11%)"}, "vibrations": "calculated", "log10_prefactor_per_second_at_250_C": 13.8}, "log10_rate_of_the_fastest_reaction_per_site_per_second": {"r²SCAN+rVV10": [4.2, 4.1, 4.1], "rev-vdW-DF2": [4.2, 4.1, 4.1], "optB88-vdW": [4.2, 4.1, 4.1], "spread": [0.0, 0.0, 0.0]}, "other_reactions": [{"equation": "Mo(NtBu)₂(NMe₂)₂ → Mo(NtBu)₂(NMe₂)* + NMe₂*", "doubts": ["Some of these results are doubtful; see the notes after them."], "r²SCAN+rVV10": {"reaction_energy_eV": -5.79}, "notes_on_the_results": {"doubts": ["Its reaction energy is that of a lower form of the product, to which no way was calculated."]}}, {"equation": "Mo(NtBu)₂(NMe₂)₂ → C₁₂H₂₉MoN₄* + H*, by C–H scission", "doubts": ["Some of these results are doubtful; see the notes after them."], "r²SCAN+rVV10": {"reaction_energy_eV": -6.25}, "notes_on_the_results": {"doubts": ["Another proposed path, which might be lower, came to nothing in DFT.", "Its reaction energy is that of a lower form of the product, to which no way was calculated."]}}]}, "hydroxylated Si₃N₄": {"cell": "1.50 nm², 150 atoms before the gas, 1×1 k-points and 540 eV", "whole_molecule": {"held_by": "1 hydrogen bond between its N and the face's H", "shortest_distances_Å": {"its N to the face's H": 1.52}, "its_most_stretched_bond": "Mo–N, by 4%", "bader_charge_of_the_bound_molecule_e": 0.13, "binding_energy_eV": {"r²SCAN+rVV10": -1.11, "rev-vdW-DF2": -0.98, "optB88-vdW": -1.31, "HSE06-D3(BJ)": -1.18, "ωB97M-V": -1.11, "spread": "0.33 eV (30%)"}, "vibrations": "calculated", "desorption": {"log10_prefactor_per_second_at_250_C": 20.3, "log10_rate_constant_per_second": {"r²SCAN+rVV10": [8.0, 10.4, 12.0], "rev-vdW-DF2": [9.5, 11.6, 13.0], "optB88-vdW": [5.6, 8.4, 10.3], "HSE06-D3(BJ)": [7.1, 9.7, 11.4], "ωB97M-V": [8.0, 10.3, 11.9], "spread": [3.9, 3.2, 2.7]}}}, "fastest_reaction_by_r²SCAN+rVV10_at_250_C": {"equation": "O–H* + Mo(NtBu)₂(NMe₂)₂ → O–Mo(NtBu)₂(NMe₂)* + HNMe₂", "doubts": ["Some of these results are doubtful; see the notes after them."], "sort": "exchange of its NMe₂ with the face's O–H", "lengths_at_its_top_Å": {"O–H, parting": 1.54, "H–N, forming": 1.07, "Mo–O, forming": 3.19}, "barrier_eV": {"r²SCAN+rVV10": 0.07, "rev-vdW-DF2": 0.04, "optB88-vdW": 0.01, "HSE06-D3(BJ)": 0.05, "ωB97M-V": 0.07, "spread": "0.06 eV"}, "reaction_energy_with_the_by_product_in_the_gas_eV": {"r²SCAN+rVV10": -1.25, "rev-vdW-DF2": -1.05, "optB88-vdW": -1.38, "HSE06-D3(BJ)": -1.39, "ωB97M-V": -1.39, "spread": "0.34 eV (27%)"}, "desorption_barrier_of_the_by_product_eV": {"r²SCAN+rVV10": 0.52, "rev-vdW-DF2": 0.38, "optB88-vdW": 0.49, "HSE06-D3(BJ)": 0.33, "ωB97M-V": 0.52, "spread": "0.19 eV (37%)"}, "vibrations": "calculated", "log10_prefactor_per_second_at_250_C": 11.8, "notes_on_the_results": {"doubts": ["Another proposed path, which might be lower, came to nothing in DFT.", "Its saddle is very loose, or another motion's."]}}, "log10_rate_of_the_fastest_reaction_per_site_per_second": {"r²SCAN+rVV10": [4.1, 3.8, 2.8], "rev-vdW-DF2": [4.1, 3.2, 2.0], "optB88-vdW": [4.2, 4.1, 4.0], "HSE06-D3(BJ)": [4.2, 4.1, 3.4], "ωB97M-V": [4.1, 3.8, 2.8], "spread": [0.1, 0.9, 2.0]}, "other_reactions": [{"equation": "O–H* + Mo(NtBu)₂(NMe₂)₂ → O–Mo(NtBu)(NHtBu)(NMe₂)₂*", "r²SCAN+rVV10": {"reaction_energy_eV": -1.3}, "notes_on_the_results": {"doubts": ["At 250 °C its product mostly falls back.", "A path with a saddle 0.15 eV lower was passed over, for its poorer product or its other stages."]}}]}}, "co_reactant_on_the_clean_surface": {"Mo(110)": {"cell": "1.12 nm², 64 atoms before the gas, 3×3 k-points and 510 eV", "whole_molecule": {"held_by": "2 bonds between its H and the face's Mo", "shortest_distances_Å": {"its H to the face's Mo": 1.88}, "its_most_stretched_bond": "H–H, by 17%", "bader_charge_of_the_bound_molecule_e": -0.17, "binding_energy_eV": {"r²SCAN+rVV10": -0.5, "rev-vdW-DF2": -0.4, "optB88-vdW": -0.35, "spread": "0.15 eV (30%)"}, "vibrations": "calculated", "desorption": {"log10_prefactor_per_second_at_250_C": 14.5, "log10_rate_constant_per_second": {"r²SCAN+rVV10": [9.2, 10.2, 10.9], "rev-vdW-DF2": [10.3, 11.1, 11.7], "optB88-vdW": [10.9, 11.6, 12.1], "spread": [1.7, 1.4, 1.2]}}}, "fastest_reaction_by_r²SCAN+rVV10_at_250_C": {"equation": "H₂ → H* + H*", "sort": "scission of its H–H bond", "lengths_at_its_top_Å": {"H–H, parting": 1.06}, "bader_charge_of_the_gas's_atoms_at_its_end_e": -0.98, "barrier_eV": {"r²SCAN+rVV10": 0.05, "rev-vdW-DF2": 0.07, "optB88-vdW": 0.08, "spread": "0.03 eV"}, "top_eV": {"r²SCAN+rVV10": -0.45, "rev-vdW-DF2": -0.34, "optB88-vdW": -0.27, "spread": "0.18 eV (40%)"}, "reaction_energy_eV": {"r²SCAN+rVV10": -1.62, "rev-vdW-DF2": -1.41, "optB88-vdW": -1.33, "spread": "0.29 eV (18%)"}, "vibrations": "calculated"}, "log10_rate_of_the_fastest_reaction_per_site_per_second": {"r²SCAN+rVV10": [6.3, 6.2, 6.2], "rev-vdW-DF2": [6.3, 6.2, 6.1], "optB88-vdW": [6.2, 6.2, 6.1], "spread": [0.1, 0.0, 0.1]}}}, "co_reactant_on_what_the_precursor_leaves_at_250_C": {"hydroxylated Si₃N₄": {"the_fragment": "It's the product of O–H* + Mo(NtBu)₂(NMe₂)₂ → O–Mo(NtBu)₂(NMe₂)* + HNMe₂. The fragment is taken as given. By r²SCAN+rVV10 at 250 °C and 10 Pa it forms at 10^3.8 s⁻¹ for each site. That first reaction has doubts of its own. An atom that is called the face's may be the fragment's.", "cell": "1.50 nm², 187 atoms before the gas, 1×1 k-points and 540 eV", "doubts": ["Some of these results are doubtful; see the notes after them."], "whole_molecule": {"held_by": "no bond or hydrogen bond, going by distances", "shortest_distances_Å": {"its H to the face's Mo": 3.5}, "bader_charge_of_the_bound_molecule_e": 0.0, "binding_energy_eV": {"r²SCAN+rVV10": -0.06, "rev-vdW-DF2": -0.11, "optB88-vdW": -0.1, "HSE06-D3(BJ)": -0.15, "ωB97M-V": -0.08, "spread": "0.09 eV"}, "vibrations": "calculated", "desorption": {"log10_rate_constant_per_second": {"r²SCAN+rVV10": ["at once", "at once"], "rev-vdW-DF2": [12.6, 12.6, 12.6], "optB88-vdW": [12.6, 12.7, 12.7], "HSE06-D3(BJ)": [12.1, 12.3, 12.3], "ωB97M-V": [12.9, 12.9, 12.9]}}}, "fastest_reaction_by_r²SCAN+rVV10_at_250_C": {"equation": "Mo(NtBu)₂(NMe₂)* + H₂ → MoH(NtBu)₂* + HNMe₂", "sort": "transfer of its hydrogen to the fragment's NMe₂", "lengths_at_its_top_Å": {"H–H, parting": 0.98, "H–N, forming": 1.42, "Mo–H, forming": 1.89}, "barrier_eV": {"rev-vdW-DF2": 1.51, "optB88-vdW": 1.55, "HSE06-D3(BJ)": 1.51, "ωB97M-V": 1.57}, "reaction_energy_with_the_by_product_in_the_gas_eV": {"r²SCAN+rVV10": 0.92, "rev-vdW-DF2": 0.93, "optB88-vdW": 1.06, "HSE06-D3(BJ)": 0.79, "ωB97M-V": 0.72, "spread": "0.34 eV (37%)"}, "desorption_barrier_of_the_by_product_eV": {"r²SCAN+rVV10": 1.06, "rev-vdW-DF2": 0.92, "optB88-vdW": 1.07, "HSE06-D3(BJ)": 1.0, "ωB97M-V": 1.08, "spread": "0.16 eV (15%)"}, "vibrations": "calculated", "log10_prefactor_per_second_at_250_C": 10.5}, "log10_rate_of_the_fastest_reaction_per_site_per_second": {"r²SCAN+rVV10": [-9.9, -7.7], "rev-vdW-DF2": [-13.7, -10.4, -8.1], "optB88-vdW": [-14.2, -10.8, -8.4], "HSE06-D3(BJ)": [-13.2, -10.0, -7.8], "ωB97M-V": [-14.6, -11.1, -8.8]}, "other_reactions": [{"equation": "Mo(NtBu)₂(NMe₂)* + H₂ → MoH(NtBu)(NHtBu)(NMe₂)*", "r²SCAN+rVV10": {"reaction_energy_eV": 0.02}, "notes_on_the_results": {"doubts": ["At 250 °C its product mostly falls back.", "A path with a saddle 0.22 eV lower was passed over, for its poorer product or its other stages."]}}], "notes_on_the_results": {"doubts": ["D3's coefficients for Mo switch near these structures, by a step of about 0.11 eV for each such atom, so HSE06-D3(BJ)'s values are less sure."]}}}, "comparison": {"about": "These are calculated steps on ideal slabs, and no forecast of whether or where a film grows, even where the methods agree. A rule that we built on such steps called 22 of 50 published cases of selective deposition rightly (44%), where always saying “no selectivity” gets 25. What follows comes from the same states as the rates above. The precursor's uptake is how often an empty site gains it for at least a second. Where the bound molecule stays that long, every collision is assumed to count, less any that a calculated saddle before that state turns back. Otherwise it's the collisions times the chance of its likeliest reaction that leaves its central atom there. It has a range where a product can fall back or carry that atom off, or where the whole molecule, if it ignored its neighbours, would fill most sites but leaves within a second, as the further step that uses that state up takes a second or no time. Where r²SCAN+rVV10 has a by-product leave within that second, its calculated exit is the further step, and gives no range.", "log10_of_the_precursor's_uptake_on_Mo(110)_over_that_on_hydroxylated Si₃N₄": {"r²SCAN+rVV10": [0.0, 0.3, 1.3], "rev-vdW-DF2": [0.0, 0.9, 2.1], "optB88-vdW": [0.0, 0.0, 0.1], "spread": [0.0, 0.9, 2.0]}, "at_250_C": "By r²SCAN+rVV10, on Mo(110) the precursor binds by 5.3 eV and stays, and is assumed to be taken up at every collision, which is an upper limit, as any barrier on its way in is left out. On hydroxylated Si₃N₄ the precursor is taken up by reacting (O–H* + Mo(NtBu)₂(NMe₂)₂ → O–Mo(NtBu)₂(NMe₂)* + HNMe₂), at about 10^4 s⁻¹. Its calculated uptake is within tenfold on the two by all 3 methods. It's over 1 s⁻¹ on both by all 3 methods."}, "run_times": {"about": "Measured hours of all the calculations that this pair draws on, most of which other records share. A card is a GPU.", "programs": ["dft", "dft", "PET-MAD-S 1.6.0", "dft-python", "simple-dftd3 1.7"], "r²SCAN+rVV10": {"core_hours": 1816.61, "card_hours": 0.09}, "rev-vdW-DF2": {"core_hours": 87.16}, "optB88-vdW": {"core_hours": 87.04}, "HSE06-D3(BJ)": {"core_hours": 43.39, "card_hours": 0.01}, "ωB97M-V": {"core_hours": 146.68, "card_hours": 0.01}, "searches, and other runs": {"core_hours": 640.16, "card_hours": 0.2}}}